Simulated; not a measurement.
{"formula": "C12H8N2O4S", "space_group": "C2/c", "property": "band gap", "method": {"name": "HSE06, without phonons or spin–orbit coupling, but for the values that name the coupling", "program": "dft", "known_error": ""}, "notes": ["Coordinates of k are in the reciprocal axes of the conventional cell."], "values": {"band_gap_eV": 2.62, "gap_type": "direct", "valence_top_at": "zone-boundary point k = (0, 1, 0)", "conduction_bottom_at": "zone-boundary point k = (0, 1, 0)", "least_direct_gap_eV": 2.62, "band_gap_with_spin_orbit_eV": 2.62}, "structure": {"cell": {"a": 7.083, "b": 13.979, "c": 11.218, "beta": 99.36}, "sites": [["C", "8f", 0.0922, 0.1511, 0.0123], ["C", "8f", 0.153, 0.1777, 0.132], ["C", "8f", 0.1541, 0.465, 0.8421], ["C", "8f", 0.1563, 0.068, 0.9637], ["C", "8f", 0.2151, 0.4899, 0.963], ["C", "8f", 0.2219, 0.3814, 0.7948], ["H", "8f", 0.1011, 0.2431, 0.1667], ["H", "8f", 0.1073, 0.0504, 0.8699], ["H", "8f", 0.1615, 0.4456, 0.499], ["H", "8f", 0.1767, 0.362, 0.7011], ["O", "8f", 0.0734, 0.292, 0.5247], ["O", "8f", 0.13, 0.179, 0.6582], ["N", "8f", 0.0457, 0.2112, 0.5623], ["S", "4e", 0, 0.4559, 0.25]], "relaxed_in": "r²SCAN+rVV10", "starting_structure": "a measured one from the Crystallography Open Database"}, "ground_state": {"method": "r²SCAN+rVV10", "program": "dft", "energy_above_hull_meV_per_atom": 470, "band_gap_eV": 1.89, "magnetic_order": "none"}, "notes_on_the_results": {"notes": ["Spin–orbit coupling doesn't change the gap in r²SCAN on this structure, and so is taken not to change HSE06's.", "The remaining notes are on the crystal's structure and ground state.", "Its volume ends 7% smaller than in the measured structure from which it began. The calculation leaves out thermal and zero-point expansion."]}, "run_times": {"this_property": ["HSE06 single point with band energies (54 atoms, 24 k-points, bands at 3 k-points): 20 s on 32 vCPUs (AMD EPYC).", "r²SCAN single point, 2 runs (54 atoms): 5 s (24 k-points) and 8 s (81 k-points) on 16 vCPUs (AMD EPYC).", "r²SCAN single point with band energies, 2 runs (54 atoms, 24 k-points): 8 s (bands at 25 k-points) and 11 s (bands at 60 k-points) on 16 vCPUs (AMD EPYC).", "r²SCAN+SOC single point with band energies (54 atoms, 24 k-points, with a search for the band edges over many further k-points): 21 s on 16 vCPUs (AMD EPYC).", "Together these used 25 vCPU-minutes.", "Of these, the runs added for a study of the band edges with spin–orbit coupling (methods run: r²SCAN, r²SCAN+SOC) used 14 vCPU-minutes.", "A calculation may also rest on runs that weren't added for it."]}}